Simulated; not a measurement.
{"formula": "Pb2ZrTiO6", "space_group": "I4mm", "property": "barrier to an ion's migration", "of": {"ion": "Pb", "charge": 2, "mechanism": "interstitial", "path": "the easiest that leads in all three directions"}, "method": {"name": "r²SCAN in a supercell, on paths from nudged elastic bands in the learned potential PET-OMat", "program": "The DFT code, with UPET 0.3.1 and ASE 3.30 for the paths", "known_error": "For insulators' own interstitials we have compared only four barriers with measurements, and plain r²SCAN was 0.2 to 0.4 eV too low for F in three fluorites, and 0.06 for Ag in AgBr; the highest of those barriers is about 1.0 eV."}, "notes": ["The barrier is the least energy, above the lowest form of one isolated interstitial, at which the hops that were found join into one network in three directions. The energy to make the interstitial, its binding to other defects, and zero-point motion are left out.", "Within one search, any second potential only recalculates the energies, with no atom moved, and its figures aren't given here.", "The search follows a limited number of forms and hops, and can miss a lower path.", "Fixed settings of the search for hops, unless a run says otherwise: BFGS relaxes the defect's forms to 0.015 eV/Å or for 150 steps, whichever comes first. A band starts with 5 to 9 images between its ends, and has springs of 1 eV/Å² and the improved tangent. FIRE moves it to 0.3 eV/Å or for 25 steps, and then, with its top image climbing and looser limits for the others, to 0.04 eV/Å or for 80 steps. A band that passes a resting place is split there. A top image that hasn't settled is then moved on its own, by BFGS. A hop is given up if its ends relax to other places, if over 0.12 eV/Å is left on its top image, or if an atom jumps over 2.2 Å between images. In a larger cell BFGS relaxes each form and saddle to 0.01 eV/Å or for 110 steps, with a saddle kept from moving along its band. Any band still running 120 minutes into the search is stopped, and so is any relaxation at 180 minutes.", "Fixed settings of DFT's correction of a hop: it takes up to 10 quasi-Newton steps, which start from the potential's force constants and move no atom over 0.2 Å. They end once the next is predicted to change the energy by under 0.02 eV, or 0.06 after the last that is allowed, and that change is added. A saddle whose first forces reach 0.15 eV/Å (rms) is also tested by a step off it, if any step is left.", "The values leave out spin–orbit coupling.", "The remaining notes are on the crystal's structure and ground state.", "The gap in r²SCAN is typically 20 to 30% too narrow, by our tests."], "caution": "Some of these results are doubtful; see the notes after them.", "values": {"barrier_in_all_three_directions_eV": 1.05, "hops_calculated_in_DFT": [{"between": "form B and form B", "atoms_move_by_Å": [1.69, 1.48, 1.05], "saddle_above_the_lowest_form_eV": 0.74}, {"between": "form A and form B", "atoms_move_by_Å": [2.41, 1.05], "saddle_above_the_lowest_form_eV": 1.05}], "neighbours_of_the_ion_that_moves_farthest": {"at_the_limiting_saddle": "3 O at 2.19 to 2.35 Å, 1 more O at 2.75 Å and 1 Ti at 2.81 Å", "nearest_other_atom_there": "Pb at 2.69 Å", "nearest_O_there_had_they_not_moved": "1.83 to 2.42 Å"}, "by_the_learned_potential_alone": {"barrier_in_all_three_directions_without_size_correction_eV": 0.98, "energies_along_the_limiting_hop_without_size_correction_eV": [0.0, 0.25, 0.49, 0.98, 0.82, 0.63, 0.46], "limiting_hop_bows_by_Å": 0.6}}, "structure": {"cell": {"a": 5.679, "c": 8.428}, "sites": [["Pb", "4b", 0, 0.5, 0], ["Zr", "2a", 0, 0, 0.2235], ["Ti", "2a", 0, 0, 0.7208], ["O", "2a", 0, 0, 0.4527], ["O", "2a", 0, 0, 0.9351], ["O", "8c", 0.2427, 0.2427, 0.6829]], "relaxed_in": "r²SCAN", "starting_structure": "an ordered model of a disordered alloy, made by putting other elements into a structure from the Materials Project or the Crystallography Open Database and relaxing it with the learned potential PET-OMat"}, "ground_state": {"method": "r²SCAN", "program": "dft", "energy_above_hull_meV_per_atom": 31, "magnetic_order": "none"}, "notes_on_the_results": {"notes": ["The supercell has 80 atoms and repeats every 11.4 Å, with the crystal's lattice held. The interstitial is made by adding Pb²⁺, against a uniform background charge, so no polaron goes with it. PET-MAD was tried first, but didn't reach the saddle of a hop that might decide the barrier.", "The potential's own values and the hops' lengths come from structures that the learned potential PET-OMat relaxed and DFT didn't. The potential was trained on PBE, and has no notion of charge.", "As the potential relaxes it in this supercell, without DFT, the interstitial can rest in several forms. Form A is at (0.26, 0.30, 0.97), with 4 O at 2.29 to 2.48 Å and 2 Ti at 2.99 to 3.20 Å. Form B, which is 0.44 eV higher, is a pair of Pb atoms 2.74 Å apart, in place of one on a site of Pb.", "The barrier isn't corrected for the strain between the defect and its periodic copies, which is often worth 0.1 eV. The potential's correction, from a cell of 320 atoms (16.1 Å), wasn't applied, since its energies, on structures that it relaxed and DFT didn't, shift there against each other by up to 0.19 eV, which is more than strain would explain, so the cell's size may matter more than usual.", "On the potential's interstitial and saddle, r²SCAN found forces of 0.18 eV/Å (rms). Relaxing them in r²SCAN moved atoms by up to 0.11 Å. That took 1 step for the interstitial and 1 step for the saddle.", "The easiest path, which crosses the crystal along ⟨110⟩, or along a like direction in a separate row, takes 0.02 eV with a size correction, by a calculation that rests partly on structures which only the potential relaxed.", "The remaining notes are on the crystal's structure and ground state.", "Another structure of this formula, one from the Materials Project in space group P4mm, lies 10 meV per atom below the crystal."]}, "run_times": {"this_property": ["The learned potential PET-MAD, relaxations and nudged elastic bands for an interstitial's hops (81 atoms, at least 23 paths, minima and saddles relaxed again with 321 atoms): 59 min on 16 vCPUs (Intel Xeon).", "The learned potential PET-OMat, relaxations and nudged elastic bands for an interstitial's hops (81 atoms, at least 7 paths, minima and saddles relaxed again with 321 atoms): 10 min on 16 vCPUs (Intel Xeon).", "The learned potential PET-OMat, finite-difference Hessian to precondition DFT's steps, 3 runs (81 atoms): 36 to 54 s each on 4 vCPUs (Intel Xeon), summing to 2.3 min.", "r²SCAN single point, 8 runs (81 atoms, 1 k-point, charged cell): 22 to 53 s each on 4 vCPUs, summing to 3.7 min.", "Together these used 19 vCPU-hours."]}}